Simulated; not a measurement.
{"formula": "C2H4N3O4PZn", "space_group": "Pca2_1", "property": "orbital make-up of the electronic states", "method": {"name": "r²SCAN+rVV10, with Löwdin's projections of the states", "program": "our DFT code", "known_error": "In our tests on 61 crystals, our DFT code and VASP agreed within 0.05 eV on a centre and 1 point on a share nine times in ten, but another choice of orbitals often changes a share by 10 to 60% of itself, and typically moves a centre by 0.1 eV, or by 0.3 for an early metal's d and 0.7 for a metal's p."}, "notes": ["Our DFT code projects the states on free atoms' orbitals, made orthogonal by Löwdin's method, and our own script averages over energy, so counts and shares are approximate.", "A shell's centre is the mean energy of the middle 80% of its filled states, over all its element's atoms, and its marks are the means around their 10% and 90% points. Its count includes its share of the bonds, so a formally empty shell has one too.", "What a shell has below the lowest energy that is counted, as in the 2s bands of N, O and F, is left out, so its count can be short.", "In our tests against measurement (in arXiv:1505.05245 and arXiv:2007.11150), r²SCAN put the d states of Zn and Cd 1.6 to 3.2 eV too high.", "Energies are from the valence-band top, and states are counted down to −12 eV, or −17 for Zn 3d. A shell may have gaps between its marks, so its centre is a mean and needn't be a level. Weight in a distant band can pull a mark far out, and the centre too.", "The shares of the highest filled and the lowest empty state are means over any states that are degenerate with them. Those within 0.3 eV can differ, since a flatter band nearby can outweigh that state.", "The rest of the states lies in shells that aren't named, such as most elements' outer s, or in no orbital, as between the atoms. At the lowest empty state it is so large that the named shells are a poor description. Most metals' empty p shells aren't projected on, so their neighbours' counts and shares take in part of that weight.", "The remaining notes are on the crystal's structure and ground state.", "The gap in r²SCAN+rVV10 is typically 20 to 30% too narrow, by our tests."], "structure": {"cell": {"a": 8.467, "b": 8.387, "c": 8.796}, "sites": [["Zn", "4a", 0.1727, 0.1746, 0], ["C", "4a", 0.0707, 0.471, 0.1713], ["C", "4a", 0.1818, 0.6489, 0.0307], ["P", "4a", 0.0441, 0.0384, 0.2986], ["O", "4a", 0.0127, 0.1278, 0.8469], ["O", "4a", 0.1005, 0.8591, 0.7427], ["O", "4a", 0.1182, 0.1335, 0.426], ["O", "4a", 0.1567, 0.0164, 0.1621], ["N", "4a", 0.0898, 0.6288, 0.1555], ["N", "4a", 0.1473, 0.3982, 0.0609], ["N", "4a", 0.2187, 0.5114, 0.9703], ["H", "4a", 0.0032, 0.4138, 0.2597], ["H", "4a", 0.0465, 0.7176, 0.2256], ["H", "4a", 0.1913, 0.9246, 0.7022], ["H", "4a", 0.2173, 0.7633, 0.9873]], "relaxed_in": "r²SCAN+rVV10", "starting_structure": "a measured one from the Crystallography Open Database"}, "values": {"filled_shells": {"Zn 3d": {"electrons_per_atom": 9.9, "centre_eV": -3.74, "lower_mark_eV": -5.3, "upper_mark_eV": -1.5}, "C 2p": {"electrons_per_atom": 2.5, "centre_eV": -4.86, "lower_mark_eV": -9.4, "upper_mark_eV": -0.3}, "P 3p": {"electrons_per_atom": 1.1, "centre_eV": -5.02, "lower_mark_eV": -7.2, "upper_mark_eV": -2.2}, "O 2p": {"electrons_per_atom": 5.1, "centre_eV": -2.8, "lower_mark_eV": -6.8, "upper_mark_eV": -0.4}, "N 2p": {"electrons_per_atom": 3.6, "centre_eV": -4.19, "lower_mark_eV": -9.9, "upper_mark_eV": -0.6}, "H 1s": {"electrons_per_atom": 0.6, "centre_eV": -6.85, "lower_mark_eV": -9.9, "upper_mark_eV": -4.4}}, "shares_within_0.3_eV_of_the_valence_band_top_percent": {"O 2p": 59, "N 2p": 17, "C 2p": 16, "Zn 3d": 6, "the rest": 3}, "shares_within_0.3_eV_of_the_conduction_band_bottom_percent": {"C 2p": 45, "N 2p": 43, "H 1s": 1, "the rest": 11}, "shares_of_the_highest_filled_state_percent": {"O 2p": 50, "C 2p": 20, "N 2p": 20, "Zn 3d": 7, "the rest": 3}, "shares_of_the_lowest_empty_state_percent": {"H 1s": 15, "C 2p": 3, "O 2p": 3, "N 2p": 3, "P 3p": 1, "the rest": 75}}, "ground_state": {"method": "r²SCAN+rVV10", "program": "our DFT code", "energy_above_hull_meV_per_atom": 133, "magnetic_order": "none"}, "run_times": {"this_property": ["Our DFT code, r²SCAN+rVV10 single point with density of states (60 atoms, 3×3×3 k-mesh, 7×7×7 k-mesh for the density of states): 2.9 min on 16 vCPUs (AMD EPYC)."]}}